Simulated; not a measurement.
{"formula": "AgCoRuF6", "space_group": "P-31c", "property": "refractive index and optical absorption", "method": {"name": "r²SCAN+U by independent particles, moved to HSE06's gap, without excitons, local fields, phonons or spin–orbit coupling", "program": "dft", "known_error": "We have no test on magnets, and in our tests on 54 other crystals with direct gaps over 1.2 eV, it missed the refractive index measured below the gap by 3% on average."}, "notes": ["The onsets share the error of HSE06's gap. In our tests on 44 magnetic insulators of 3d metals, HSE06 missed the measured gap, mostly an edge of absorption, by 0.7 eV on average, and was usually too wide.", "The remaining notes are on the crystal's structure and ground state.", "r²SCAN+U can choose the wrong magnetic order, or give one to a crystal that really has none."], "caution": "Some of these results are doubtful; see the notes after them.", "values": {"refractive_index_at_long_wavelengths": 1.64, "electronic_permittivity": 2.68, "refractive_index_at_589_nm": 1.66, "refractive_index_at_589_nm_by_polarisation": {"across c": 1.68, "along c": 1.63}, "birefringence_at_long_wavelengths": 0.049, "birefringence_at_589_nm": 0.051, "abbe_number": null, "onset_of_direct_absorption_at_1_per_μm_eV": 3.77, "onset_above_band_gap_eV": 1.06, "onset_of_direct_absorption_at_10_per_μm_eV": 4.4, "direct_absorption_at_589_nm_per_μm": 0, "efficiency_of_an_ideal_solar_cell_0.5_μm_thick_by_direct_absorption_percent": 2.0}, "structure": {"cell": {"a": 5.383, "c": 10.25}, "sites": [["Ag", "2b", 0, 0, 0], ["Co", "2c", "1/3", "2/3", 0.25], ["Ru", "2d", "2/3", "1/3", 0.25], ["F", "12i", 0.0063, 0.3577, 0.6477]], "relaxed_in": "r²SCAN+U (U = 2.3 eV on Co)", "starting_structure": "a calculated one from the Alexandria database"}, "ground_state": {"method": "r²SCAN+U", "program": "dft", "energy_above_hull_meV_per_atom": 56, "magnetic_order": "antiferromagnetic", "kind_of_order_is_decided_in_this_method": false}, "notes_on_the_results": {"notes": ["Every transition is moved up by 1.86 eV, which makes the least direct gap 2.71 eV, as in HSE06. That is also its band gap.", "The transition across r²SCAN+U's least direct gap, at Γ, is forbidden or nearly so: its Kane energy 2|p|²/m is under 0.01 eV. No transition at that point up to 3.0 eV higher has a mean Kane energy of 1 eV.", "Direct absorption that is under 1 per μm, but can still matter in a thick piece, begins at the least direct gap of 2.71 eV.", "Some polarisation reaches 1 per μm at 3.25 eV, but from 3.32 to 3.76 eV none does, and only at 3.81 eV do they all. By axis, it is first reached at 3.81 eV across c and 3.25 eV along c. In between, the strongest absorption falls back to 0.00 per μm, at 3.53 eV.", "Up to 10 eV, the mean ε₂, smoothed by 0.1 eV, has 6 peaks, of which the lowest in energy and the most prominent are 0.22 at 3.9 eV, 1.5 at 5.6 eV, 1.1 at 7.2 eV and 4.2 at 9.6 eV.", "The mean index rises by 0.0236 from 656 to 486 nm, for an Abbe number of 28.1, which doesn't count, since the crystal absorbs at or near those wavelengths.", "Sunlight (AM1.5G) offers 3.9 mA/cm² above the band gap of 2.71 eV, of which a film 500 nm thick on a mirror, with no reflection at its front, absorbs 0.9. With only the radiative loss of a perfect absorber with that gap, a film's efficiency would be 2.0%. That is as uncertain as the absorption near the edge.", "The shift exceeds the gap that it corrects, so the strength of the absorption near the edge is uncertain. Where that absorption is strong, the index is uncertain too, even at long wavelengths. In a magnet one shift for all transitions is crude, and those within an ion's own shell, which colour many such crystals, are missing.", "A weaker band lies below the main absorption, and the onset at 1 per μm may be either's.", "The remaining notes are on the crystal's structure and ground state.", "The magnetic order is undecided, since the lowest states are too close to rank with confidence.", "The gap depends on the order: in r²SCAN+U and on the same k-points, another state, with a net moment of 4.0 μB per formula unit, has a gap that is 0.06 eV narrower.", "The crystal has moments on Ru, which has no U, and in our tests on such compounds the gap in r²SCAN+U was typically a third of HSE06's.", "The ground state leaves out spin–orbit coupling, which is strong on Ru, and can change or remove the moments, and with them the order and any gap."]}, "run_times": {"this_property": ["HSE06 single point (18 atoms, 32 k-points, spin-polarised): 40 s on 16 vCPUs (AMD EPYC).", "r²SCAN+U single point with independent-particle optics (18 atoms, 196 k-points, 169 bands, k·p interpolation between the k-points, spin-polarised): 59 s on 16 vCPUs (AMD EPYC).", "r²SCAN+U single point with independent-particle optics (18 atoms, 196 k-points, 1 k-point for the optics, 44 empty bands, spin-polarised): 42 s on 16 vCPUs (AMD EPYC).", "Together these used 38 vCPU-minutes."]}}